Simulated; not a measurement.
{"formula": "Ba2LaSnSe5", "space_group": "Cmc2_1", "property": "Bader charges", "method": {"name": "r²SCAN+rVV10, with Bader's analysis of the density", "program": "our DFT code", "known_error": "In our tests on over 100 crystals, our DFT code's and VASP's mean charges of an element differed by 0.01 e in the median, and by about 0.3 e at most, in perchlorates, where our DFT code's match a calculation with all the electrons."}, "notes": ["Sites are numbered by element in the order of the structure's list, and are given only where an element's atoms differ by 0.05 e or more.", "A Bader charge is not an oxidation state: in a salt it's usually smaller, and in an alloy it also counts how the atoms share the space.", "Our own script averages the atoms' charges, and gives any maximum of the density on a bond between two like atoms of a non-metal or metalloid to those atoms.", "Electrons between the atoms, as in an electride, count as an atom's unless the density has a maximum there.", "The values leave out spin–orbit coupling."], "structure": {"cell": {"a": 4.659, "b": 18.804, "c": 12.882}, "sites": [["Ba", "4a", 0, 0.1142, 0], ["Ba", "4a", 0, 0.1259, 0.3684], ["La", "4a", 0, 0.2117, 0.6665], ["Sn", "4a", 0, 0.4515, 0.2349], ["Se", "4a", 0, 0.0455, 0.6418], ["Se", "4a", 0, 0.2912, 0.0183], ["Se", "4a", 0, 0.317, 0.32], ["Se", "4a", 0, 0.3645, 0.6819], ["Se", "4a", 0, 0.496, 0.9186]], "relaxed_in": "r²SCAN+rVV10", "starting_structure": "a calculated one from the Alexandria database"}, "values": {"mean_charges_e": {"Ba": 1.47, "La": 1.83, "Sn": 1.01, "Se": -1.16}, "charges_of_unlike_sites_e": {"Se1": -0.9, "Se2": -1.3, "Se3": -1.19, "Se4": -1.33, "Se5": -1.06}, "mean_basin_volumes_Å3": {"Ba": 27.9, "La": 22.6, "Sn": 22.0, "Se": 36.3}}, "ground_state": {"method": "r²SCAN+rVV10", "program": "our DFT code", "energy_above_hull_meV_per_atom": 41, "magnetic_order": "none"}, "run_times": {"this_property": ["Our DFT code, r²SCAN+rVV10 single point with Bader charges (18 atoms, 180 k-points): 69 s on 16 vCPUs (AMD EPYC)."]}}